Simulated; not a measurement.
{"formula": "NbWO5", "space_group": "C2/c", "property": "Bader charges", "method": {"name": "r²SCAN+U (U = 3 eV on W), with Bader's analysis of the density", "program": "our DFT code", "known_error": "In our tests on over 100 crystals, our DFT code's and VASP's mean charges of an element differed by 0.01 e in the median, and by about 0.3 e at most, in perchlorates, where our DFT code's match a calculation with all the electrons."}, "notes": ["Sites are numbered by element in the order of the structure's list, and are given only where an element's atoms differ by 0.05 e or more.", "A Bader charge is not an oxidation state: in a salt it's usually smaller, and in an alloy it also counts how the atoms share the space.", "Our own script averages the atoms' charges, and gives any maximum of the density on a bond between two like atoms of a non-metal or metalloid to those atoms.", "The values leave out spin–orbit coupling.", "The remaining notes are on the crystal's structure and ground state.", "The gap in r²SCAN+U may be too narrow, but a U on Mo or W can also open a gap in a crystal that is really a metal.", "The magnetic orders were compared without spin–orbit coupling, which is strong on W, and can change which is lowest.", "r²SCAN+U can choose the wrong magnetic order, or give one to a crystal that really has none.", "A U can give moments to a compound with one d electron that really has none, as it does the metal SrVO₃, and VO₂, whose ions really pair."], "caution": "The crystal's structure or ground state is in some doubt; see the notes after the results.", "structure": {"cell": {"a": 8.444, "b": 6.241, "c": 7.198, "beta": 115.28}, "sites": [["Nb", "4e", 0, 0.4767, 0.25], ["W", "4a", 0, 0, 0], ["O", "4e", 0, 0.142, 0.25], ["O", "8f", 0.0183, 0.3141, 0.9511], ["O", "8f", 0.2438, 0.032, 0.633]], "relaxed_in": "r²SCAN+U (U = 3 eV on W)", "starting_structure": "a calculated one from the Alexandria database"}, "values": {"mean_charges_e": {"Nb": 2.92, "W": 2.95, "O": -1.17}, "charges_of_unlike_sites_e": {"O1": -1.22, "O2": -1.18, "O3": -1.14}, "mean_basin_volumes_Å3": {"Nb": 9.1, "W": 10.0, "O": 13.3}}, "ground_state": {"method": "r²SCAN+U", "program": "our DFT code", "energy_above_hull_meV_per_atom": 32, "magnetic_order": "antiferromagnetic"}, "notes_on_the_results": {"notes": ["The remaining notes are on the crystal's structure and ground state.", "One compound that might be among its lowest competing phases, W₈O₂₁ (from the Materials Project, space group Pbam, with 116 atoms in its primitive cell), went uncalculated, so the energy above the hull may be too low."]}, "run_times": {"this_property": ["Our DFT code, r²SCAN+U single point with Bader charges (28 atoms, 120 k-points, spin-polarised): 69 s on 16 vCPUs (AMD EPYC)."]}}